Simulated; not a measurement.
{"formula": "Rb2NaGaCl6", "space_group": "P-3m1", "property": "spin–orbit splittings at the band edges", "method": {"name": "r²SCAN with spin–orbit coupling", "program": "dft", "known_error": "In our tests on 11 semiconductors with no atom heavier than tellurium, r²SCAN's split-off energies were typically 5% under the measured ones (in Carrier and Wei, arXiv:cond-mat/0403409), while its gaps are usually too narrow, and its spin splittings have had only one test against measurement (Sakano et al., arXiv:1205.3005)."}, "notes": ["The bands, and so the gap, were made self-consistent with spin–orbit coupling, with no atom moved.", "The crystal has an inversion, which with time reversal keeps every level twofold, so no band's spins are split.", "The remaining notes are on the crystal's structure and ground state.", "The gap of a halide in r²SCAN+rVV10 is typically 25 to 35% too narrow, by our tests."], "caution": "The crystal's structure or ground state is in some doubt; see the notes after the results.", "values": {"r²SCAN_gap_without_the_coupling_eV": 3.87, "r²SCAN_gap_with_the_coupling_eV": 3.87, "valence_top_at": "Γ", "conduction_bottom_at": "Γ", "valence_spin_splitting_meV": 0, "valence_spin_splitting_coefficient_α_eV_Å": 0, "conduction_spin_splitting_meV": 0, "conduction_spin_splitting_coefficient_α_eV_Å": 0}, "structure": {"cell": {"a": 6.975, "c": 6.443}, "sites": [["Rb", "2d", "1/3", "2/3", 0.2921], ["Na", "1a", 0, 0, 0], ["Ga", "1b", 0, 0, 0.5], ["Cl", "6i", 0.1614, 0.8386, 0.713]], "relaxed_in": "r²SCAN+rVV10", "starting_structure": "a calculated one from the Alexandria database"}, "ground_state": {"method": "r²SCAN+rVV10", "program": "dft", "energy_above_hull_meV_per_atom": 32, "magnetic_order": "none"}, "notes_on_the_results": {"notes": ["Without the coupling, neither edge is a threefold level that lies clear of the other bands, so no split-off energy is given.", "The remaining notes are on the crystal's structure and ground state.", "Another structure of this formula, one from the Materials Project in space group Fm-3m, lies 17 meV per atom below the crystal."]}, "run_times": {"this_property": ["r²SCAN single point, 2 runs (10 atoms): 12 s (48 k-points) and 16 s (162 k-points) on 4 vCPUs (Intel Xeon).", "r²SCAN single point with band energies, 2 runs (10 atoms, 48 k-points): 12 s (bands at 3 k-points) and 14 s (bands at 39 k-points) on 4 vCPUs (Intel Xeon).", "r²SCAN+SOC single point with band energies (10 atoms, 48 k-points, with a search for the band edges over many further k-points): 11 s on 16 vCPUs (Intel Xeon).", "Together these used 6.5 vCPU-minutes."]}}